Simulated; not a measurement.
{"formula": "BaCaPd", "space_group": "Pmma", "property": "Bader charges", "method": {"name": "r²SCAN+rVV10, with Bader's analysis of the density", "program": "our DFT code", "known_error": "In our tests on over 100 crystals, our DFT code's and VASP's mean charges of an element differed by 0.01 e in the median, and by about 0.3 e at most, in perchlorates, where our DFT code's match a calculation with all the electrons."}, "notes": ["A Bader charge is not an oxidation state: in a salt it's usually smaller, and in an alloy it also counts how the atoms share the space.", "Our own script averages the atoms' charges, and gives any maximum of the density on a bond between two like atoms of a non-metal or metalloid to those atoms.", "Electrons between the atoms, as in an electride, count as an atom's unless the density has a maximum there."], "caution": "Some of these results are doubtful; see the notes after them.", "structure": {"cell": {"a": 4.437, "b": 3.962, "c": 11.667}, "sites": [["Ba", "2e", 0.25, 0, 0.1467], ["Ca", "2f", 0.25, 0.5, 0.6161], ["Pd", "2e", 0.25, 0, 0.4201]], "relaxed_in": "r²SCAN+rVV10", "starting_structure": "a calculated one from the Alexandria database"}, "values": {"mean_charges_e": {"Ba": 0.46, "Ca": null, "Pd": -1.49}, "mean_basin_volumes_Å3": {"Ba": 47.5, "Ca": 16.7, "Pd": 33.5}, "electrons_outside_the_atoms_per_formula_unit": null}, "ground_state": {"method": "r²SCAN+rVV10", "program": "our DFT code", "energy_above_hull_meV_per_atom": 58, "magnetic_order": "none"}, "notes_on_the_results": {"notes": ["The density has maxima away from the nuclei, whose 0.21 electrons per formula unit belong to no atom.", "Some are so faint that a small change of the density could remove them. Ca has +1.25 e with them and about +1.03 without, so its charge is not settled.", "The basins leave out 5% of the cell, where the density is under 0.001 electrons per bohr³ or belongs to no atom."]}, "run_times": {"this_property": ["Our DFT code, r²SCAN+rVV10 single point with Bader charges (6 atoms, 432 k-points): 41 s on 4 vCPUs (Intel Xeon)."]}}